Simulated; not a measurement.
{"formula": "La2Co3NiAs4", "space_group": "P-4m2", "property": "Bader charges", "method": {"name": "r²SCAN, with Bader's analysis of the density", "program": "our DFT code", "known_error": "In our tests on over 100 crystals, our DFT code's and VASP's mean charges of an element differed by 0.01 e in the median, and by about 0.3 e at most, in perchlorates, where our DFT code's match a calculation with all the electrons."}, "notes": ["Sites are numbered by element in the order of the structure's list, and are given only where an element's atoms differ by 0.05 e or more.", "A Bader charge is not an oxidation state: in a salt it's usually smaller, and in an alloy it also counts how the atoms share the space.", "Our own script averages the atoms' charges, and gives any maximum of the density on a bond between two like atoms of a non-metal or metalloid to those atoms.", "Electrons between the atoms, as in an electride, count as an atom's unless the density has a maximum there.", "The remaining notes are on the crystal's structure and ground state.", "r²SCAN puts the magnetic metals Cr, Fe and Co too low in energy beside many of their compounds, so one that has been made can seem unstable, most of all where that element is among its competing phases.", "r²SCAN can give a metal moments that are too large, or that the real one lacks, and can choose the wrong order."], "caution": "The crystal's structure or ground state is in some doubt; see the notes after the results.", "values": {"mean_charges_e": {"La": 1.54, "Co": -0.07, "Ni": -0.11, "As": -0.69}, "charges_of_unlike_sites_e": {"Co1": 0.07, "Co2": -0.14, "As1": -0.52, "As2": -0.51, "As3": -0.87}, "mean_basin_volumes_Å3": {"La": 20.0, "Co": 12.9, "Ni": 13.6, "As": 18.9}}, "structure": {"cell": {"a": 4.21, "c": 9.484}, "sites": [["La", "2g", 0, 0.5, 0.2514], ["Co", "1a", 0, 0, 0], ["Co", "2g", 0, 0.5, 0.61], ["Ni", "1b", 0.5, 0.5, 0], ["As", "1c", 0.5, 0.5, 0.5], ["As", "1d", 0, 0, 0.5], ["As", "2g", 0, 0.5, 0.8648]], "relaxed_in": "r²SCAN", "starting_structure": "a calculated one from the Alexandria database"}, "ground_state": {"method": "r²SCAN", "program": "our DFT code", "energy_above_hull_meV_per_atom": 51, "magnetic_order": "antiferromagnetic", "kind_of_order_is_decided_in_this_method": false}, "notes_on_the_results": {"notes": ["The remaining notes are on the crystal's structure and ground state.", "The magnetic order is undecided, since the lowest states are too close to rank with confidence."]}, "run_times": {"this_property": ["Our DFT code, r²SCAN single point with Bader charges (20 atoms, 288 k-points, spin-polarised): 75 s on 16 vCPUs (AMD EPYC)."]}}